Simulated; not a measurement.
{"formula": "CaYB", "space_group": "Cmcm", "property": "Bader charges", "method": {"name": "r²SCAN, with Bader's analysis of the density", "program": "our DFT code", "known_error": "In our tests on over 100 crystals, our DFT code's and VASP's mean charges of an element differed by 0.01 e in the median, and by about 0.3 e at most, in perchlorates, where our DFT code's match a calculation with all the electrons."}, "notes": ["A Bader charge is not an oxidation state: in a salt it's usually smaller, and in an alloy it also counts how the atoms share the space.", "Our own script averages the atoms' charges, and gives any maximum of the density on a bond between two like atoms of a non-metal or metalloid to those atoms.", "Electrons between the atoms, as in an electride, count as an atom's unless the density has a maximum there."], "structure": {"cell": {"a": 3.581, "b": 25.586, "c": 3.286}, "sites": [["Ca", "4c", 0, 0.188, 0.25], ["Y", "4c", 0, 0.4375, 0.25], ["B", "4c", 0, 0.0121, 0.25]], "relaxed_in": "r²SCAN", "starting_structure": "a calculated one from the Alexandria database"}, "values": {"mean_charges_e": {"Ca": 0.74, "Y": 0.52, "B": -1.26}, "mean_basin_volumes_Å3": {"Ca": 25.4, "Y": 33.3, "B": 16.6}}, "ground_state": {"method": "r²SCAN", "program": "our DFT code", "energy_above_hull_meV_per_atom": 77, "magnetic_order": "antiferromagnetic"}, "notes_on_the_results": {"notes": ["The remaining notes are on the crystal's structure and ground state.", "Each spin is spread over several atoms or lies between them. The spin density's absolute value adds up to 0.71 μB per formula unit, and the moments within atomic spheres, without their signs, to 0.09. The state that counts as parallel spins has a net moment of 0.12 μB per formula unit, though part of that state's own spin density is opposed, so that its absolute value adds up to 0.23. DFT often gives a metal weak moments that the real one lacks, so this one's may not be real."]}, "run_times": {"this_property": ["Our DFT code, r²SCAN single point with Bader charges (12 atoms, 280 k-points, spin-polarised): 12 min on 4 vCPUs (Intel Xeon).", "Our DFT code, r²SCAN single point with Bader charges (12 atoms, 280 k-points, spin-polarised): 4.9 min on 16 vCPUs (Intel Xeon).", "Together these used 2.1 vCPU-hours."]}}